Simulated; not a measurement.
{"formula": "ScPSe3S", "space_group": "P-1", "property": "point defect", "of": {"defect": "Se vacancy", "site": ["Se", "2i", 0.119, 0.5439, 0.787]}, "method": {"name": "DD-RSH-CAM supercell at one k-point, with the atoms held where r²SCAN+rVV10 left them after a search in PBEsol, and corrected for its size", "program": "VASP 6.6.1, with our DFT code for the band gap and the permittivities, and pydefect 0.10.1 for the correction", "known_error": "Seven anion vacancies' levels were 0.2 eV from measured ones on average."}, "notes": ["The remaining notes are on the crystal's structure and ground state.", "The gap in r²SCAN+rVV10 is typically 20 to 30% too narrow, by our tests."], "caution": "Some of these results are doubtful; see the notes after them.", "values": {"host_band_gap_eV": 2.35, "stable_charges": [2, 1, 0], "further_charges_may_be_stable": true, "transition_levels": [{"charges": "+2/+1", "above_valence_band_eV": 0.35, "below_conduction_band_eV": 2.0}, {"charges": "+1/0", "above_valence_band_eV": 0.77, "below_conduction_band_eV": 1.58}]}, "structure": {"cell": {"a": 6.499, "b": 6.728, "c": 6.955, "alpha": 84.63, "beta": 89.45, "gamma": 78.54}, "sites": [["Sc", "2i", 0.2114, 0.1869, 0.0653], ["P", "2i", 0.3133, 0.7764, 0.8094], ["Se", "2i", 0.0642, 0.0531, 0.7401], ["Se", "2i", 0.119, 0.5439, 0.787], ["Se", "2i", 0.4127, 0.2636, 0.374], ["S", "2i", 0.4138, 0.7886, 0.0874]], "relaxed_in": "r²SCAN+rVV10", "starting_structure": "a calculated one from the Open Quantum Materials Database"}, "ground_state": {"method": "r²SCAN+rVV10", "program": "our DFT code", "energy_above_hull_meV_per_atom": 5, "magnetic_order": "none"}, "notes_on_the_results": {"notes": ["Charges from +2 to 0 were calculated, in a supercell of 48 atoms whose images lie 10.5 Å apart. There, at one mean-value k-point, away from Γ, VASP relaxed seven defect structures with PBEsol, and then, with r²SCAN+rVV10, the best at each charge that the defect held. A relaxation stops, often at its first step in the second functional, once it is predicted to gain under 4 meV more in the first or 8 meV in the second, and that gain is counted. One that runs out of steps may have up to 50 meV left. The size correction (after Kumagai and Oba) uses a static permittivity of 5.7 to 13.4 by axis. Of three sites it is on the one that is lowest at a charge of +2, by 0.05 and 0.30 eV in PBEsol. Its other charges were started only there, and on another site its levels may differ.", "VASP then ran DD-RSH-CAM on three of the defect's structures and on the perfect cell, with the atoms held. Those are the states that were stable in r²SCAN or might become so, and the hybrid hasn't tested any other charge. The valence-band top is the perfect cell's highest level, moved by r²SCAN's step from its k-point to the true top, and the gap of 2.3 eV is DD-RSH-CAM's by our DFT code. DD-RSH-CAM's share of exact exchange falls from 100% at short range to 15% at long range, which is the inverse of the crystal's electronic permittivity, and is half way between at 0.4 Å.", "As the Fermi level rises through the gap, the defect's charge seems to go from +2 to +1, then 0. (+2/+1) lies 0.35 eV above the valence-band top and 2.00 eV below the conduction-band bottom. (+1/0) lies 0.77 eV above the valence-band top and 1.58 eV below the conduction-band bottom. No negative state was found to be stable in the gap.", "Counting from the valence-band top, the study from r²SCAN+rVV10's energies, in HSE06's gap of 2.0 eV, has (+2/+1) at 0.16 eV; (+1/0) at 0.55 eV. That puts (+2/+1) 1.84 eV and (+1/0) 1.45 eV below HSE06's conduction-band bottom.", "At a charge of +2, its nearest P (at first 2.21 Å away) moves about 0.4 Å outwards. At a charge of +1, with one unpaired electron and 86% of the atoms' spin on one P, two Se and one S, its nearest P (at first 2.21 Å away) moves about 0.05 Å outwards. At a charge of 0, its nearest P (at first 2.21 Å away) moves about 0.3 Å inwards.", "No run was made at a negative charge, since the search stops where PBEsol shows no level of the defect's own for more electrons, so such a state isn't ruled out.", "The study in r²SCAN has these doubts, which the hybrid hasn't tested. A separate search, for the crystal's doping limits, found this defect lower, with a formation energy at the valence-band top of 4.63 eV at a charge of −2, though perhaps on another site. So a stable charge or a level may be missing or wrong here.", "In the study in r²SCAN, the last hole at a charge of +2 is bound hardly more deeply, if at all, than one that traps itself in the perfect crystal, which gains 0.16 eV with its self-interaction avoided. So it may belong or pass to the host, and that charge may not be stable."]}, "run_times": {"this_property": ["Our DFT code, r²SCAN DFPT permittivity and Born charges with their ground state (12 atoms, 60 k-points, further k-points of its own for the field's response): 49 s on 16 vCPUs (AMD EPYC).", "Our DFT code, RPA@r²SCAN dielectric matrix at one q-point with its ground state (12 atoms, 2 k-points, 1,238 empty bands, 150 eV screening cutoff): 60 s on 16 vCPUs (Intel Xeon).", "Our DFT code, DD-RSH-CAM single point (12 atoms, 60 k-points): 2.7 min on 32 vCPUs (Intel Xeon).", "Our DFT code, DD-RSH-CAM's screened stand-in single point with band energies (12 atoms, 60 k-points, bands at 2 k-points): 2.9 min on 32 vCPUs (Intel Xeon).", "Our DFT code, r²SCAN single point (12 atoms, 36 k-points): 13 s on 4 vCPUs (AMD EPYC).", "Our DFT code, r²SCAN single point (12 atoms, 144 k-points): 13 s on 16 vCPUs (AMD EPYC).", "Our DFT code, r²SCAN single point with band energies (12 atoms, 36 k-points, bands at 101 k-points): 11 s on 16 vCPUs (AMD EPYC).", "Our DFT code, r²SCAN single point with band energies (12 atoms, 36 k-points, bands at 22 k-points): 18 s on 4 vCPUs (AMD EPYC).", "Our DFT code, HSE06 single point with band energies (12 atoms, 60 k-points, bands at 2 k-points): 2.8 min on 32 vCPUs (Intel Xeon).", "Our DFT code, r²SCAN single point with band energies (12 atoms, 72 k-points, bands at 4 k-points): 15 s on 4 vCPUs (AMD EPYC).", "Our DFT code, r²SCAN DFPT Γ-point phonons, permittivity and Born charges with their ground state (12 atoms, 60 k-points, further k-points of its own for the field's response): 69 s on 16 vCPUs (AMD EPYC).", "pydefect, finite-size charge corrections, 10 runs: 2 to 3 s each on 4 vCPUs (AMD EPYC), summing to 24 s.", "Its runs, timed or not, include those on the perfect crystal, and the semilocal search for the defect's structures."]}}